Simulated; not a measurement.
{"formula": "SrO2", "space_group": "C2/c", "property": "point defect", "of": {"defect": "S on O's site"}, "method": {"name": "r²SCAN supercell at one k-point, searched from several starting structures in PBEsol, corrected for its size, and set against HSE06's band edges", "program": "VASP 6.6.1, with our DFT code for the band edges and the permittivity, and pydefect 0.10.1 for the correction", "known_error": "This sort of defect wasn't checked systematically, but donors' levels deeper than 0.1 eV were 0.4 eV from measured ones on average, and anion vacancies' 0.6 eV, and localised holes were up to 0.8 eV too deep; formation energies were 0.5 eV off for Schottky and Frenkel pairs, nearly all in halides, and a like calculation of neutral oxygen vacancies was 0.8 eV off."}, "notes": ["Charges from +2 to −2 were calculated, in a supercell of 54 atoms whose images lie 9.8 Å apart. There, at one mean-value k-point, away from Γ, VASP relaxed 18 defect structures with PBEsol, and then, with r²SCAN, the best at each charge that the defect held. A relaxation stops, often at its first step in the second functional, once it is predicted to gain under 4 meV more in the first or 8 meV in the second, and that gain is counted. One that runs out of steps may have up to 50 meV left. The size correction (after Kumagai and Oba) uses a static permittivity of 8.0 to 10.1 by axis.", "An electron that might trap itself beside it wasn't sought. Only the nearest neighbours are listed, so longer bonds may be left out. HSE06 often makes so wide a gap too narrow, by a few tenths of an eV or, in the widest, by over 2 eV, so levels may lie further from one edge or both than is given, and one just inside the true gap may be missed. The edges' error also passes into the formation energies of charged states, and of those with a shallow or localised carrier.", "The remaining notes are on the crystal's structure and ground state.", "The gap in r²SCAN is typically 20 to 30% too narrow, by our tests."], "caution": "Some of these results are doubtful; see the notes after them.", "values": {"host_band_gap_eV": 5.18, "stable_charges": [1, 0], "further_charges_may_be_stable": true, "transition_levels": [{"charges": "+1/0", "above_valence_band_eV": 1.66, "below_conduction_band_eV": 3.52, "kind": "hole localised at the defect"}], "formation_energy_with_fermi_level_at_valence_band_top_eV": {"+1": 5.74, "0": 7.39}, "formation_energy_with_fermi_level_in_mid_gap_eV": null, "growth_for_these_energies": {"chemical_potentials_from_elements_at_0_K_eV": {"S": -7.55, "O": -0.34}, "in_equilibrium_with": ["solid SrO from the Materials Project", "solid SrSO₄ from the Materials Project"]}, "unpaired_electrons": {"+1": 1, "0": 0}}, "structure": {"cell": {"a": 7.45, "b": 3.738, "c": 7.242, "beta": 119.56}, "sites": [["Sr", "4e", 0, 0.1773, 0.25], ["O", "8f", 0.171, 0.3242, 0.0245]], "relaxed_in": "r²SCAN", "starting_structure": "a calculated one from the Open Quantum Materials Database"}, "ground_state": {"method": "r²SCAN", "program": "our DFT code", "energy_above_hull_meV_per_atom": 0, "magnetic_order": "none"}, "notes_on_the_results": {"notes": ["Aligned by the mean electrostatic potential, HSE06's valence-band top lies 0.87 eV below r²SCAN's, and its conduction-band bottom 0.72 eV above r²SCAN's, whose gap is 3.59 eV with the supercell's settings. Unless it is said below, a deep level stays put while those edges move, so its depth changes by that edge's shift.", "At the level (+1/0) the hole is localised on and around one S (one with 2 O neighbours). Its energy is taken from the orbital that it empties, in the distorted cell with that orbital filled, since r²SCAN would spread it out, and moves with the valence-band top from r²SCAN to HSE06.", "At a charge of 0, it has 2 O at 1.59 Å, where O had 1 O at 1.49 Å, and lies 0.4 Å off the site, and one O atom has moved 1.7 Å towards the defect's site. At a charge of −2, it has 2 O at 1.60 Å, where O had 1 O at 1.49 Å, and lies 0.4 Å off the site, and one O atom has moved 1.5 Å towards the defect's site. At a charge of +1 the defect has the localised hole. 41% of its orbital is on one S, with 43% in all on two O nearby. The S's 2 bonds to O, of 1.59 Å, shorten by 0.07 Å.", "By these energies the crystal can't form from O₂ at 1000 K and 1 bar (−1.10 eV for O), so the growth that needs the least of that gas is taken, whether or not it is the best.", "The following capture's numbers are only for information, and aren't settled, since the energy of one of its two charges isn't. At a charge of −1 the defect can capture a hole from the valence-band top, which frees 2.75 eV. Its luminescence isn't settled, since with the atoms held the charge of 0 didn't stay on the defect, so these numbers are only for information. The atoms then move, by 3.9 amu^½ Å in mass-weighted distance, and give 2.07 eV to phonons, so the emission peaks at 0.68 eV. Of that relaxation, 0.38 eV is the correction for the cell's size, mostly for the ions' polarisation beyond it. The motion and its forces are only those within the cell. By the forces that set off that motion, the phonons' mean energy is 24 meV, and so the Huang–Rhys factor is 87. That makes the band 0.52 eV wide at half its height in the cold, and 0.80 eV at 300 K. The two states' parabolas cross 0.06 eV up, which is the classical barrier to capture without light. Any error in HSE06's gap passes into these energies. This capture is at the level (0/−1), 2.75 eV above the valence-band top and 2.43 eV below the conduction-band bottom. That isn't among the levels above, since the state at a charge of −1 misses being stable by 0.30 eV where it comes nearest. In that state, with one unpaired electron and 93% of the atoms' spin on two O, it has 2 O at 1.59 Å, where O had 1 O at 1.49 Å, and lies 0.4 Å off the site, and one O atom has moved 1.6 Å towards the defect's site.", "At a charge of −2 at least one starting structure didn't settle, or rearranged the whole cell, and is left out.", "These further numbers aren't settled. A state at a charge of +2 isn't counted, since this method can't put a further, loosely held hole on the same footing as the trapped first one. If it is counted, then by r²SCAN's own states, at +2, +1, 0, −1 and −2, without the trapped one, (+2/+1) lies 0.16 eV above the valence-band top.", "At a charge of −2, but for the move of the conduction-band bottom to HSE06's, electrons are bound hardly more deeply than in the perfect crystal, if at all, and may lie on the host. So that charge isn't counted. By this method a hole also traps itself in the perfect crystal, by 1.18 eV, so no more than the rest of its depth binds it to the defect. Whether a charge more negative than 0 is stable isn't known, since that turns on an energy that this method can't give.", "These numbers aren't settled, and are only for information. With the Fermi level at the valence-band top, the formation energy came out at 10.14 eV at a charge of −1 and 12.29 eV at −2. Counted from the valence-band top, the runs put the level (0/−2) at 2.45 eV. In mid-gap the formation energy came out at 7.12 eV."]}, "run_times": {"this_property": ["Our DFT code, r²SCAN single point (6 atoms, 108 k-points): 5 s on 4 vCPUs (AMD EPYC).", "Our DFT code, HSE06 single point with band energies (6 atoms, 60 k-points, bands at 3 k-points): 16 s on 16 vCPUs (AMD EPYC).", "Our DFT code, r²SCAN single point with band energies (6 atoms, 240 k-points, bands at 4 k-points): 7 s on 4 vCPUs (AMD EPYC).", "Our DFT code, r²SCAN DFPT Γ-point phonons, permittivity and Born charges with their ground state (6 atoms, 108 k-points, further k-points of its own for the field's response): 12 s on 16 vCPUs (AMD EPYC).", "pydefect, finite-size charge corrections, 28 runs: 2 to 4 s each on 4 vCPUs (AMD EPYC), summing to 69 s.", "Its runs, timed or not, include those on the perfect crystal, and any on an element, but not those behind its hull of competing phases."]}}